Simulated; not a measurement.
{"material": "amorphous Hf₀.₇Ga₀.₃O₁.₈₅ on monolayer MoS₂", "family": "amorphous insulators on monolayer channels", "design": {"channel": "MoS2", "host": "Hf", "guest": "Ga", "share": 0.3, "nitrogen": 0}, "what": "one periodic stack of amorphous Hf₀.₇Ga₀.₃O₁.₈₅ and monolayer MoS₂, with two interfaces", "formula": "Ga12Hf28Mo12H8O78S24", "method": "A stack is periodic, with one perfect trigonal prismatic sheet of 12 formula units between the two faces of a film of the insulator. The film was melted and quenched alone by the learned potential PET-MAD, with every mass set to 25 u, and four hydrogens on each face, which extra anions balance (two H₂O in an oxide). Restraints kept it within 21 Å, the anions apart, and each hydrogen on an anion near its face. That potential, with D3's dispersion, laid the sheet on the film and set the stack's height. Then r²SCAN+rVV10 relaxed its atoms for up to about eight steps at Γ, and r²SCAN at one other k-point lined up the sheet and the film's middle by the potentials at their atoms. The insulator's edges are medians over 6 cells of the glass alone, which PET-MAD quenched and r²SCAN relaxed. They are from PBE0 with 1/ε∞ of exact exchange, in one snapshot of PET-MAD's zero-point and 300 K vibrations. The sheet is cut from the 2H crystal, as r²SCAN+rVV10 relaxes that. Its edges are the free sheet's in HSE06, each moved as spin–orbit coupling moves r²SCAN's. The code is our DFT code, but for the crystal, the spin–orbit shifts and the glass's ε∞, which are VASP's.", "check_against_measurements": {"summary": "This method failed its check, against 20 barriers for holes by photoemission on MoS₂ and WS₂ of one or more layers. A change of insulator was 1.31 eV off (root mean square), where 0.5 was allowed and predicting no change gives 1.28. The values were 1.0 eV off, and the worst, one each of TiO₂ and ZnO, 2.5 eV. Three changes of channel on silica were 0.95 eV off, against 0.57. Six conduction edges by internal photoemission were from 0.4 eV too low to 1.4 eV too high. These figures are from before hydrogen was tethered to the anions in the melt. The channel's gap, which the barrier for electrons subtracts, is unchecked, as are the density, the permittivity and the bonds.", "properties": {}}, "caveats": ["The barriers rest on the dipoles of the film's faces, which the potential and the assumed amount of hydrogen set, and the standard errors leave that out. The potential feels no long-range field, and nothing keeps a film unpolarised. So a stack's barriers are for the film's middle, between faces whose own can differ by 2 eV. An insulator that is grown on a sheet may meet it quite differently, and its screening of the sheet's gap isn't included.", "A stack has a gap if r²SCAN gives it over 0.3 eV at its one k-point. The others are averaged in, and the mean is unsound if they are the majority.", "By our own rule, a cell is partly crystallised if its cations' strongest Bragg peak is over half a perfect crystal's. Glassy ones have 0.15 to 0.4 of it, and some lie between.", "The hybrid's gaps of these glasses can miss those of real films by about 2 eV either way. Silica's is 9.9 eV against a measured 8.9 (Afanas'ev and Stesmans, 2000).", "The quick quench leaves defects in some films, such as molecules of water, or silicon with under four anions."], "against_photoemission": "This very pair wasn't compared. In the check's HfO₂ on multilayer MoS₂, the barrier for holes is 0.19 eV above the median of 2 series of measurements (whose values span 0.2 eV). This design may miss by another amount.", "this_stack": {"electron_barrier_ev": 1.706, "hole_barrier_ev": 2.173, "r2scan_gap_at_one_k_point_ev": 2.129}, "mean_of_all_stacks": {"electron_barrier_ev": 1.877, "hole_barrier_ev": 2.002, "percent_with_a_gap": 100.0}, "partly_crystallised": false, "strongest_bragg_peak_of_the_cations": 0.286, "closest_pair_across_without_hydrogen": {"atoms": "S–O", "angstrom": 2.9}, "hydrogens_on_no_anion": 0, "oxygens_with_two_or_more_hydrogens": 1, "quench_ps": 15.0, "structure_from_learned_potential": {"lattice_angstrom": [[11.0, 0.0, 0.0], [-5.5, 9.526, 0.0], [0.0, 0.0, 23.972]], "sites_fractional": [["Mo", 0.1664, 0.6755, 0.0605], ["S", 0.8328, 0.3425, 0.9957], ["S", 0.8333, 0.3428, 0.1256], ["Mo", 0.333, 0.0095, 0.06], ["S", 0.0001, 0.6752, 0.9958], ["S", 0.9994, 0.6774, 0.1248], ["Mo", 0.1657, 0.1759, 0.06], ["S", 0.8324, 0.8424, 0.9943], ["S", 0.8325, 0.8437, 0.1237], ["Mo", 0.3326, 0.5086, 0.0604], ["S", 0.9995, 0.1767, 0.9951], ["S", 0.9983, 0.175, 0.1247], ["Mo", 0.5002, 0.8429, 0.0601], ["S", 0.1658, 0.5087, 0.9958], ["S", 0.1652, 0.5088, 0.1254], ["Mo", 0.4992, 0.3422, 0.0609], ["S", 0.1666, 0.0099, 0.995], ["S", 0.1645, 0.0085, 0.1245], ["Mo", 0.6667, 0.6754, 0.0595], ["S", 0.3334, 0.3427, 0.9957], ["S", 0.3319, 0.3422, 0.1255], ["Mo", 0.8324, 0.0092, 0.0593], ["S", 0.4989, 0.6753, 0.9951], ["S", 0.5019, 0.6761, 0.1242], ["Mo", 0.6672, 0.1761, 0.0606], ["S", 0.3329, 0.8423, 0.9954], ["S", 0.333, 0.8434, 0.1249], ["Mo", 0.832, 0.508, 0.0607], ["S", 0.5005, 0.1767, 0.9959], ["S", 0.5002, 0.1758, 0.125], ["Mo", 0.9986, 0.8427, 0.0594], ["S", 0.6641, 0.5065, 0.9961], ["S", 0.6662, 0.5101, 0.1256], ["Mo", 0.9986, 0.3421, 0.0604], ["S", 0.6657, 0.0097, 0.9951], ["S", 0.6671, 0.009, 0.1252], ["O", 0.3774, 0.6932, 0.2303], ["O", 0.8729, 0.4606, 0.486], ["Hf", 0.2522, 0.7068, 0.7224], ["O", 0.1503, 0.4376, 0.2928], ["O", 0.8594, 0.7938, 0.2429], ["Ga", 0.8359, 0.8079, 0.4697], ["Ga", 0.4222, 0.5122, 0.6761], ["O", 0.7307, 0.5313, 0.5697], ["Hf", 0.2673, 0.6814, 0.4013], ["Hf", 0.699, 0.156, 0.7782], ["Hf", 0.4089, 0.2494, 0.4226], ["O", 0.5091, 0.0042, 0.2637], ["Hf", 0.7013, 0.6933, 0.5925], ["O", 0.7896, 0.2323, 0.8627], ["Hf", 0.1868, 0.8903, 0.4999], ["O", 0.8165, 0.6233, 0.356], ["O", 0.132, 0.6733, 0.4682], ["Hf", 0.926, 0.0959, 0.533], ["O", 0.6395, 0.2445, 0.5571], ["O", 0.6058, 0.9875, 0.8234], ["O", 0.7694, 0.1068, 0.5737], ["O", 0.69, 0.7801, 0.4162], ["O", 0.6118, 0.5714, 0.6657], ["O", 0.9456, 0.7454, 0.7716], ["Hf", 0.3298, 0.4032, 0.5369], ["O", 0.2497, 0.2262, 0.3652], ["Hf", 0.8582, 0.5563, 0.8113], ["O", 0.9768, 0.6104, 0.2612], ["O", 0.0048, 0.8114, 0.4435], ["Hf", 0.4745, 0.8072, 0.2942], ["O", 0.149, 0.933, 0.3294], ["Hf", 0.7794, 0.9867, 0.3889], ["O", 0.4029, 0.6435, 0.3492], ["Hf", 0.7674, 0.7352, 0.725], ["O", 0.7244, 0.3524, 0.7842], ["O", 0.9114, 0.2226, 0.7589], ["O", 0.4101, 0.3979, 0.7364], ["O", 0.8252, 0.2791, 0.2687], ["O", 0.2428, 0.0568, 0.4456], ["Ga", 0.039, 0.4067, 0.7787], ["O", 0.3481, 0.8461, 0.3441], ["O", 0.9491, 0.0101, 0.4564], ["O", 0.7303, 0.3902, 0.6675], ["Hf", 0.9797, 0.4567, 0.3009], ["O", 0.8226, 0.8586, 0.5416], ["O", 0.5789, 0.1881, 0.4593], ["Hf", 0.9196, 0.0907, 0.6953], ["O", 0.0736, 0.5303, 0.722], ["O", 0.635, 0.7716, 0.7617], ["O", 0.6311, 0.3978, 0.4111], ["O", 0.233, 0.8711, 0.7529], ["O", 0.252, 0.8142, 0.6484], ["Ga", 0.6991, 0.1018, 0.2849], ["O", 0.1605, 0.2125, 0.5409], ["O", 0.9243, 0.9458, 0.7374], ["O", 0.8055, 0.59, 0.8839], ["O", 0.8945, 0.7143, 0.648], ["O", 0.3298, 0.124, 0.2433], ["O", 0.9784, 0.0839, 0.6154], ["O", 0.422, 0.4484, 0.4186], ["O", 0.8739, 0.3764, 0.3831], ["Hf", 0.3558, 0.0269, 0.3057], ["Hf", 0.6236, 0.5808, 0.3905], ["Hf", 0.3667, 0.0152, 0.6901], ["O", 0.1321, 0.2228, 0.6954], ["O", 0.9084, 0.9118, 0.3487], ["O", 0.6826, 0.0977, 0.3632], ["O", 0.328, 0.3836, 0.6174], ["Ga", 0.2341, 0.2621, 0.7621], ["Hf", 0.7207, 0.2201, 0.6278], ["O", 0.5332, 0.8567, 0.5664], ["Ga", 0.513, 0.82, 0.7893], ["O", 0.1512, 0.9643, 0.5696], ["O", 0.3374, 0.6698, 0.7904], ["O", 0.688, 0.9224, 0.301], ["Hf", 0.6637, 0.3965, 0.5037], ["O", 0.0404, 0.6695, 0.5716], ["O", 0.3785, 0.9414, 0.5084], ["Hf", 0.0455, 0.5038, 0.5341], ["O", 0.9734, 0.1679, 0.3775], ["Ga", 0.9904, 0.3138, 0.4204], ["O", 0.4665, 0.895, 0.7214], ["Ga", 0.6693, 0.245, 0.3909], ["Ga", 0.0955, 0.9291, 0.7572], ["Ga", 0.4268, 0.7045, 0.5249], ["O", 0.07, 0.6301, 0.3621], ["Hf", 0.5891, 0.05, 0.5189], ["Hf", 0.0811, 0.0363, 0.3895], ["Ga", 0.0919, 0.8215, 0.6256], ["O", 0.6929, 0.5491, 0.765], ["O", 0.3894, 0.2, 0.6601], ["O", 0.7279, 0.0857, 0.6901], ["Hf", 0.9313, 0.6025, 0.4232], ["O", 0.1491, 0.9781, 0.6764], ["O", 0.7229, 0.8425, 0.6521], ["O", 0.9801, 0.4767, 0.8348], ["O", 0.1748, 0.4605, 0.4061], ["O", 0.747, 0.6089, 0.4642], ["O", 0.9201, 0.4034, 0.6008], ["O", 0.4496, 0.3242, 0.505], ["O", 0.4201, 0.7466, 0.4539], ["O", 0.5213, 0.0436, 0.6289], ["O", 0.5294, 0.1586, 0.7389], ["O", 0.3977, 0.6643, 0.6682], ["O", 0.2044, 0.1006, 0.7904], ["O", 0.194, 0.3885, 0.8003], ["Ga", 0.8654, 0.5393, 0.6204], ["Hf", 0.1983, 0.1556, 0.6253], ["Hf", 0.5823, 0.3644, 0.724], ["O", 0.5193, 0.6041, 0.5468], ["O", 0.5029, 0.49, 0.3144], ["Hf", 0.96, 0.7621, 0.3018], ["O", 0.7304, 0.0368, 0.4678], ["O", 0.9899, 0.299, 0.4968], ["O", 0.4799, 0.1783, 0.3562], ["O", 0.2489, 0.5391, 0.5359], ["Hf", 0.5566, 0.8774, 0.6515], ["Hf", 0.2879, 0.4269, 0.3451], ["H", 0.2956, 0.6006, 0.2311], ["H", 0.3754, 0.1469, 0.2074], ["H", 0.8208, 0.8535, 0.2517], ["H", 0.53, 0.4534, 0.2833], ["H", 0.8048, 0.1719, 0.8872], ["H", 0.8536, 0.5887, 0.9171], ["H", 0.2724, 0.4875, 0.8019], ["H", 0.8736, 0.3319, 0.8613]]}, "structure_after_r2scan": {"lattice_angstrom": [[11.0, 0.0, 0.0], [-5.5, 9.526, 0.0], [0.0, 0.0, 23.972]], "sites_fractional": [["Mo", 0.1826, 0.752, 0.063], ["S", 0.8489, 0.4181, 0.9987], ["S", 0.85, 0.4192, 0.1292], ["Mo", 0.349, 0.0849, 0.0634], ["S", 0.0152, 0.7513, 0.9981], ["S", 0.0167, 0.7528, 0.1282], ["Mo", 0.183, 0.2522, 0.0635], ["S", 0.8501, 0.9196, 0.9977], ["S", 0.8501, 0.9196, 0.1282], ["Mo", 0.3499, 0.586, 0.0635], ["S", 0.0165, 0.2525, 0.9982], ["S", 0.0162, 0.252, 0.1288], ["Mo", 0.5165, 0.9192, 0.0633], ["S", 0.1829, 0.5852, 0.9981], ["S", 0.1819, 0.5853, 0.1282], ["Mo", 0.5157, 0.419, 0.064], ["S", 0.1833, 0.086, 0.9981], ["S", 0.1821, 0.0849, 0.1286], ["Mo", 0.6839, 0.7529, 0.063], ["S", 0.3499, 0.4191, 0.9985], ["S", 0.3489, 0.4194, 0.129], ["Mo", 0.8499, 0.0858, 0.0633], ["S", 0.5165, 0.7524, 0.9979], ["S", 0.519, 0.7538, 0.1276], ["Mo", 0.6833, 0.2523, 0.0641], ["S", 0.3496, 0.919, 0.998], ["S", 0.349, 0.9178, 0.1285], ["Mo", 0.8489, 0.5851, 0.0638], ["S", 0.5165, 0.2525, 0.9987], ["S", 0.5158, 0.2518, 0.1286], ["Mo", 0.0161, 0.9191, 0.063], ["S", 0.6813, 0.5844, 0.9989], ["S", 0.6829, 0.5864, 0.1289], ["Mo", 0.0158, 0.4188, 0.0635], ["S", 0.6831, 0.0864, 0.9986], ["S", 0.6836, 0.0853, 0.129], ["O", 0.3693, 0.6582, 0.2326], ["O", 0.8628, 0.4396, 0.4864], ["Hf", 0.2439, 0.6833, 0.7176], ["O", 0.142, 0.4133, 0.2954], ["O", 0.864, 0.7863, 0.2403], ["Ga", 0.8347, 0.7839, 0.4676], ["Ga", 0.4142, 0.49, 0.6683], ["O", 0.7213, 0.5252, 0.5681], ["Hf", 0.2594, 0.6497, 0.3997], ["Hf", 0.7013, 0.1406, 0.7775], ["Hf", 0.4001, 0.2154, 0.4275], ["O", 0.5022, 0.9726, 0.2648], ["Hf", 0.678, 0.6882, 0.5828], ["O", 0.7933, 0.2162, 0.8618], ["Hf", 0.1867, 0.8518, 0.5035], ["O", 0.8032, 0.5976, 0.3556], ["O", 0.124, 0.6417, 0.4639], ["Hf", 0.9253, 0.0797, 0.5299], ["O", 0.6303, 0.2248, 0.5619], ["O", 0.6072, 0.9678, 0.8193], ["O", 0.7772, 0.103, 0.5758], ["O", 0.687, 0.7565, 0.4148], ["O", 0.6072, 0.5786, 0.657], ["O", 0.9401, 0.7282, 0.7703], ["Hf", 0.3229, 0.3898, 0.5255], ["O", 0.2422, 0.1934, 0.3703], ["Hf", 0.8424, 0.5366, 0.8087], ["O", 0.9626, 0.5827, 0.26], ["O", 0.0026, 0.7862, 0.4429], ["Hf", 0.4707, 0.7755, 0.2952], ["O", 0.1447, 0.9009, 0.3264], ["Hf", 0.7801, 0.9649, 0.3898], ["O", 0.4027, 0.609, 0.349], ["Hf", 0.7715, 0.7234, 0.7175], ["O", 0.6963, 0.326, 0.7886], ["O", 0.9091, 0.2062, 0.755], ["O", 0.4045, 0.3843, 0.7313], ["O", 0.817, 0.2497, 0.2696], ["O", 0.246, 0.0165, 0.4464], ["Ga", 0.0347, 0.3902, 0.7749], ["O", 0.3429, 0.8137, 0.3434], ["O", 0.9457, 0.9873, 0.4535], ["O", 0.7128, 0.3707, 0.668], ["Hf", 0.9694, 0.4309, 0.3003], ["O", 0.8323, 0.8438, 0.5388], ["O", 0.5728, 0.1558, 0.4652], ["Hf", 0.9175, 0.0668, 0.6889], ["O", 0.067, 0.5056, 0.7157], ["O", 0.6233, 0.7729, 0.7397], ["O", 0.6209, 0.3674, 0.4152], ["O", 0.2279, 0.8523, 0.7491], ["O", 0.2432, 0.7913, 0.6454], ["Ga", 0.6917, 0.0739, 0.2869], ["O", 0.157, 0.1947, 0.532], ["O", 0.925, 0.9322, 0.7375], ["O", 0.7895, 0.5733, 0.8802], ["O", 0.9011, 0.6953, 0.6512], ["O", 0.371, 0.1487, 0.255], ["O", 0.9868, 0.0718, 0.6098], ["O", 0.406, 0.4173, 0.426], ["O", 0.8637, 0.3522, 0.3836], ["Hf", 0.3555, 0.001, 0.3074], ["Hf", 0.6082, 0.5516, 0.3933], ["Hf", 0.3623, 0.99, 0.6856], ["O", 0.1295, 0.2065, 0.6903], ["O", 0.9079, 0.8874, 0.3489], ["O", 0.6775, 0.0713, 0.3658], ["O", 0.3284, 0.3642, 0.6083], ["Ga", 0.2277, 0.2451, 0.7568], ["Hf", 0.7091, 0.197, 0.632], ["O", 0.5599, 0.817, 0.5723], ["Ga", 0.5042, 0.8011, 0.7857], ["O", 0.1681, 0.9575, 0.5676], ["O", 0.3315, 0.6484, 0.7869], ["O", 0.685, 0.8969, 0.3024], ["Hf", 0.6559, 0.3754, 0.5075], ["O", 0.0524, 0.6781, 0.5599], ["O", 0.377, 0.8825, 0.5186], ["Hf", 0.0366, 0.4897, 0.5345], ["O", 0.967, 0.1478, 0.3766], ["Ga", 0.9821, 0.291, 0.42], ["O", 0.4538, 0.8739, 0.7194], ["Ga", 0.6607, 0.2146, 0.396], ["Ga", 0.094, 0.912, 0.7545], ["Ga", 0.4117, 0.6986, 0.5262], ["O", 0.0598, 0.5998, 0.3603], ["Hf", 0.5902, 0.0277, 0.5259], ["Hf", 0.081, 0.9987, 0.3912], ["Ga", 0.0882, 0.8063, 0.6228], ["O", 0.6882, 0.5341, 0.7558], ["O", 0.3912, 0.1829, 0.6604], ["O", 0.7249, 0.061, 0.6908], ["Hf", 0.9212, 0.5747, 0.4212], ["O", 0.1463, 0.9633, 0.6728], ["O", 0.7538, 0.8465, 0.6475], ["O", 0.9712, 0.4642, 0.8275], ["O", 0.1696, 0.4321, 0.4079], ["O", 0.7382, 0.5847, 0.4631], ["O", 0.9095, 0.4024, 0.6012], ["O", 0.4428, 0.2956, 0.5079], ["O", 0.4117, 0.7169, 0.4517], ["O", 0.5218, 0.0079, 0.6237], ["O", 0.5432, 0.1363, 0.7278], ["O", 0.3855, 0.6404, 0.6664], ["O", 0.212, 0.0878, 0.7844], ["O", 0.1881, 0.3698, 0.7972], ["Ga", 0.8383, 0.5183, 0.6228], ["Hf", 0.2023, 0.1411, 0.6184], ["Hf", 0.5648, 0.3334, 0.7246], ["O", 0.505, 0.582, 0.5347], ["O", 0.4838, 0.4366, 0.3197], ["Hf", 0.9483, 0.7363, 0.3004], ["O", 0.7293, 0.0126, 0.4727], ["O", 0.9835, 0.2842, 0.4965], ["O", 0.4729, 0.142, 0.3621], ["O", 0.2394, 0.5264, 0.5381], ["Hf", 0.568, 0.8506, 0.6596], ["Hf", 0.2756, 0.3915, 0.3469], ["H", 0.2822, 0.5705, 0.2363], ["H", 0.3695, 0.1328, 0.2147], ["H", 0.822, 0.842, 0.2513], ["H", 0.4866, 0.3626, 0.2989], ["H", 0.8105, 0.1564, 0.886], ["H", 0.8391, 0.5973, 0.9151], ["H", 0.2675, 0.4684, 0.7984], ["H", 0.8723, 0.3161, 0.8613]]}, "definitions": "The barrier for holes is the channel's valence edge less the insulator's, and that for electrons is the insulator's conduction edge less the channel's. By our own rule, the glass's valence edge passes over one filled level for every 20 anions, which in oxides usually puts it 0.2 to 0.7 eV under the highest, and with nitrogen can put it further. Its conduction edge passes over up to as many empty levels that are spread over fewer than ten atoms.", "run_times": ["r²SCAN and HSE06 on the channel in our DFT code, 2 runs (3 to 12 atoms): 8 to 30 s each on 16 vCPUs (AMD EPYC, Intel Xeon).", "melt, quench and vibrations of the glass with PET-MAD, 6 runs (114 atoms): 1,248 to 3,515 s each on 4 vCPUs (AMD EPYC, Intel Xeon).", "r²SCAN relaxation of the glass in our DFT code, 6 runs (114 atoms): 141 to 385 s each on 16 vCPUs (AMD EPYC).", "levels of the glass in our DFT code, once with HSE06 and twice with dielectric-dependent PBE0, 6 runs (114 atoms): 635 to 1,113 s each on 16 vCPUs (AMD EPYC, Intel Xeon).", "melt and quench of the film with PET-MAD, 16 runs (126 atoms): 1,435 to 2,856 s each on 4 vCPUs (AMD EPYC, Intel Xeon).", "relaxation of the sheet on the film with PET-MAD and D3, 16 runs (162 atoms): 470 to 765 s each on 4 vCPUs (AMD EPYC).", "r²SCAN+rVV10 relaxation of the stack in our DFT code, 16 runs (162 atoms): 79 to 251 s each on 16 vCPUs (AMD EPYC, Intel Xeon)."]}